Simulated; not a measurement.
{"formula": "HfTi5C5", "space_group": "C2/m", "property": "surface energy and work function", "of": {"face": "(0 1 0)", "termination": "HfTi5C5, with HfTi5C5 at 2.20 Å beneath it as cut"}, "method": {"name": "r²SCAN on a slab", "program": "dft", "known_error": "In our r²SCAN tests, work functions were 0.2 eV too low on average and up to 0.7 (37 faces of 16 crystals), and five elements' mean surface energies within 21% of measurement; compounds' are untested."}, "notes": ["The surface stress is rough: in our test on one face of a metal, it went from 0.8 to 1.9 N/m with the mesh and the thickness.", "The cut breaks 27.6 Ti–Ti (3.00 to 3.18 Å), 13.8 Hf–Ti (3.10 to 3.13 Å), 13.8 Ti–C (2.20 Å) and 3.5 Hf–C (2.20 Å) bonds per nm², for the two new faces together.", "The slab is bare and stoichiometric. A learned potential (PET-OMat) chose its cut and starting positions, from which r²SCAN relaxed it. A reconstruction may have been missed, and no other thickness was tried.", "The values leave out spin–orbit coupling."], "structure": {"cell": {"a": 9.813, "b": 4.397, "c": 6.217, "beta": 108.45}, "sites": [["Hf", "2a", 0, 0, 0], ["Ti", "2c", 0, 0, 0.5], ["Ti", "4i", 0.3226, 0, 0.6693], ["Ti", "4i", 0.3287, 0, 0.1532], ["C", "2b", 0, 0.5, 0], ["C", "4i", 0.1696, 0, 0.8277], ["C", "4i", 0.1704, 0, 0.3435]], "relaxed_in": "r²SCAN", "starting_structure": "a calculated one from the Alexandria database", "slab": {"atoms": 55, "thickness_A": 11.0, "surface_cell": {"a": 6.22, "b": 9.81, "gamma": 71.5}}}, "values": {"surface_energy_J_per_m2": 1.72, "work_function_eV": 4.03, "tensile_surface_stress_averaged_over_directions_N_per_m": 3.0, "outer_atoms_move_out_from_slab_middle_A": {"C": {"least": -0.02, "greatest": 0.1}, "Ti": -0.1, "Hf": -0.02}}, "ground_state": {"method": "r²SCAN", "program": "dft", "energy_above_hull_meV_per_atom": 75, "magnetic_order": "none"}, "run_times": {"this_property": ["The learned potential PET-OMat, first guess at the structure, which DFT may not use (11 atoms): 14 s on 4 vCPUs (AMD EPYC).", "The learned potential PET-OMat, screening and relaxations of candidate slabs, 3 runs (at most 112 atoms): from 46 s (1 face) to 3.0 min (15 faces) on 16 vCPUs, summing to 5.0 min.", "r²SCAN relaxation in a fixed cell, 4 runs (cell with vacuum): from 55 s (55 atoms, 24 k-points, 5 steps) to 1.7 min (44 atoms, 36 k-points, 6 steps) on 16 vCPUs (Intel Xeon), summing to 5.1 min.", "r²SCAN single point, 8 runs: from 30 s (11 atoms, 1,620 k-points) to 2.3 min (33 atoms, 104 k-points, cell with vacuum) on 16 vCPUs (Intel Xeon), summing to 9.2 min.", "Together these used 5.2 vCPU-hours.", "These runs were for 4 cuts of its faces together."]}}